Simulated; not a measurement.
{"what": "The passage of one Re atom through monolayer h-BN with a four-atom hole (one N and its three neighbours) whose 6 rim atoms are replaced by O.", "series": ["Metals through monolayer h-BN with a four-atom hole (one N and its three neighbours) whose 6 rim atoms are replaced by O (the metal changes)", "Re through openings in monolayer h-BN (the opening changes)"], "method": "Plane-wave PAW DFT in our DFT code, with a smooth cutoff about 540 eV, Gaussian smearing of 0.01 eV, a dipole correction and a search for lower electronic states at each minimum and top. Structures, and every value that names no other method, are from r²SCAN+rVV10 on Γ alone, at its own lattice constant. The values of HSE06+rVV10, rev-vdW-DF2, RPBE are single points at those structures, and not their own minima or saddles. HSE06's rVV10 has our DFT code's own fitted damping. RPBE has no dispersion. The periodic cell is neutral, with one guest, and the sheet free-standing, with no substrate, metal film or field. Energies are static, with no zero-point or thermal terms, and with collinear spin and no spin–orbit coupling.", "search": "The learned potential PET-MAD-S 1.6 proposed the structures: it dropped the atom on up to ten spots of each face (or of one, where they're alike) and put it at 16 random places in the sheet, all within 3.1 Å of the defect's middle. The minima and tops given here were then relaxed in r²SCAN+rVV10, with every atom free and the cell fixed, the tops by a climbing elastic band. The atom was also dropped into the widest channel, and straight over the potential's best landing, in r²SCAN+rVV10 itself. The path is the lowest over all those hops, which may be joined through copies by symmetry. Hops that looked far lower than the highest weren't climbed. No path was tried on which the atom stays behind in place of one of the sheet's, so a lower route may exist.", "lab_check": "The barriers are unchecked, as we found no measured one for a metal's passage through a known opening. Against related measurements, mostly on supported sheets or bulk crystals, r²SCAN+rVV10 missed two of our marks. Taking a top under the free atom's energy plus 0.3 eV as passable, it gave 4 of 5 reported outcomes (3 of them inferred with DFT's help), but not the only one that was blocked, Au at bilayer silica. For K on graphene it gave a binding 46% (0.46 eV) stronger, and a height just over 7% lower, than those on graphite, against marks of 25% and 7%. It met our marks on 6 bond lengths in graphene's holes (1.2% off on average; 4 are EXAFS fits of N-doped carbon powders) and on adatoms' sites and magnetism (5 of 6 right, but not Co's site).", "known_errors": "The search can miss a lower path or minimum. A second one, with other random starts and twice the effort, moved 5 of 58 random cases' barriers by over 0.1 eV: one down by 0.4 eV (53%), and four up by 8 to 14%. Another learned potential led DFT to a barrier over 0.1 eV lower in 2 of 27 (by 4 to 5%), and to such a deeper minimum in 1 of 28 (by 7% of its binding). Cells about twice as large moved 10 barriers by 0.05 eV on average (1.5% of their mean, but 45% of the smallest), and their binding energies by up to 7%, though the cases that depend most on the k-mesh weren't among them. In 4 cases VASP, on the same structures, differed by up to 0.02 eV in the barrier (at most 8%) and up to 0.13 eV in the binding energy (29% of that one).", "definitions": "A minimum counts if the guest has pulled none of the sheet's atoms from its place and lies within 3.9 Å of the defect's axis, or else only where no other was found. A landing is the lowest such one that an atom dropped from that side relaxed into, which can lie within the sheet, or at which the proposed paths stopped at over 0.5 Å from the middle on that side, if the way from there has the same top. A barrier is the path's top over that landing, so it leaves out the energy to get away again afterwards. The binding energy is the free atom's and the empty sheet's, less that of the deepest minimum that counts, which needn't lie on the path. A height is over the sheet's middle plane, as that lies about the atom. The solid metal is hcp Re.", "empty_sheet": {"cell": "B33O6N29", "unstrained_lattice_constant_A": 2.499, "faces_are_alike": true, "widest_straight_channel_radius_to_the_nuclei_A": 2.56, "buckling_A": 0.01, "cell_moment_muB": {"r²SCAN+rVV10": 0.0, "HSE06+rVV10": 0.0, "rev-vdW-DF2": 0.0, "RPBE": 0.0}, "highest_filled_and_lowest_empty_level_from_the_upper_vacuum_eV": {"r²SCAN+rVV10": [-6.24, -0.85], "HSE06+rVV10": [-6.8, -1.04]}, "about": "This is the lowest form that was found from starts near the plain cut. One whose atoms have hopped to other sites could be lower.", "largest_move_as_the_opening_relaxed_A": 0.1}, "free_atom_moment_muB": {"r²SCAN+rVV10": 5.0, "HSE06+rVV10": 5.0, "rev-vdW-DF2": 5.0, "RPBE": 5.0}, "energies": {"barrier_from_above_eV": {"r²SCAN+rVV10": 1.39, "HSE06+rVV10": 1.58, "rev-vdW-DF2": 1.56, "RPBE": 2.01}, "binding_energy_eV": {"r²SCAN+rVV10": 0.32, "HSE06+rVV10": 0.29, "rev-vdW-DF2": 0.23, "RPBE": -0.16}, "top_over_the_free_atom_eV": {"r²SCAN+rVV10": 1.07, "HSE06+rVV10": 1.29, "rev-vdW-DF2": 1.33, "RPBE": 2.16}, "deepest_minimum_over_the_solid_metal_eV": {"r²SCAN+rVV10": 7.64}, "top_over_the_solid_metal_eV": {"r²SCAN+rVV10": 9.03}, "deepest_minimum_over_an_adatom_on_the_perfect_sheet_eV": {"r²SCAN+rVV10": -0.1, "HSE06+rVV10": -0.07, "rev-vdW-DF2": -0.05, "RPBE": -0.01}, "top_over_an_adatom_on_the_perfect_sheet_eV": {"r²SCAN+rVV10": 1.29, "HSE06+rVV10": 1.5, "rev-vdW-DF2": 1.51, "RPBE": 2.0}}, "agreement": {"barrier_from_above": "The 4 functionals span 0.62 eV (45% of r²SCAN+rVV10's value), and agree on the sign.", "binding_energy": "The 4 functionals span 0.48 eV (150% of r²SCAN+rVV10's value), and differ in sign.", "top_over_the_free_atom": "The 4 functionals span 1.09 eV (102% of r²SCAN+rVV10's value), and agree on the sign."}, "rates": {"about": "log₁₀ of the passages a second of an atom at the upper landing, by Arrhenius's law with an assumed, and not calculated, attempt frequency of 10¹³ per second. It leaves out getting away on the far side, and the atom's leaving by easier ways.", "at_100_C": {"r²SCAN+rVV10": -5.8, "HSE06+rVV10": -8.3, "rev-vdW-DF2": -8.1, "RPBE": -14.1, "spread_in_decades": 8.4}, "at_400_C": {"r²SCAN+rVV10": 2.6, "HSE06+rVV10": 1.2, "rev-vdW-DF2": 1.3, "RPBE": -2.0, "spread_in_decades": 4.6}}, "landing_from_above": {"height_A": 2.33, "nearest_neighbours_A": {"O": [3.45, 3.46, 3.46, 3.47, 3.48, 3.48], "B": [3.73, 3.75, 3.75]}, "guest_hirshfeld_moment_muB": 4.95, "guest_bader_charge_e": 0.06, "largest_move_of_a_sheet_atom_A": 0.04, "cell_moment_muB": {"r²SCAN+rVV10": 5.0, "HSE06+rVV10": 5.0, "rev-vdW-DF2": 5.0, "RPBE": 5.0}, "highest_filled_and_lowest_empty_level_from_the_upper_vacuum_eV": {"r²SCAN+rVV10": [-4.06, -2.28], "HSE06+rVV10": [-4.21, -1.61]}}, "top_of_the_path": {"height_A": -0.03, "nearest_neighbours_A": {"O": [2.62, 2.62, 2.64, 2.65, 2.65, 2.65], "B": [2.98, 3.0, 3.0]}, "guest_hirshfeld_moment_muB": 4.46, "guest_bader_charge_e": 0.19, "largest_move_of_a_sheet_atom_A": 0.47, "cell_moment_muB": {"r²SCAN+rVV10": 5.0, "HSE06+rVV10": 5.0, "rev-vdW-DF2": 5.0, "RPBE": 5.0}, "highest_filled_and_lowest_empty_level_from_the_upper_vacuum_eV": {"r²SCAN+rVV10": [-2.32, -1.07], "HSE06+rVV10": [-2.48, -1.22]}, "energy_of_bending_the_sheet_alone_eV": 0.27}, "path": {"about": "From above to below, in r²SCAN+rVV10. Energies count from the landing from above, and the images' include the smearing's entropy.", "steps": [{"minimum_eV": 0.0, "height_A": 2.33, "nearest_neighbours_A": {"O": [3.45, 3.46, 3.46, 3.47, 3.48, 3.48], "B": [3.73, 3.75, 3.75]}}, {"hop": "climbed", "top_eV": 1.39, "images_height_A": [2.33, 2.09, 1.13, -0.03, -0.77, -1.64, -2.21, -2.33], "images_eV": [0.0, 0.06, 0.57, 1.39, 0.82, 0.23, 0.03, 0.0], "images_cell_moment_muB": [5.0, 5.0, 5.0, 5.0, 5.0, 5.0, 5.0, 5.0]}, {"minimum_eV": 0.0, "height_A": -2.33, "nearest_neighbours_A": {"O": [3.45, 3.46, 3.46, 3.47, 3.48, 3.48], "B": [3.73, 3.75, 3.75]}}], "crosses_this_far_from_the_axis_A": 0.0}, "structures": {"about": "Cartesian positions in Å, from r²SCAN+rVV10, of the guest and of 24 of the sheet's atoms about its way.", "cell": [[14.996, 0.0, 0.0], [-7.498, 12.987, 0.0], [0.0, 0.0, 14.0]], "empty": ["B -2.44 2.88 0.00", "O -1.20 2.26 0.00", "N -2.49 4.33 0.00", "B 1.28 -3.55 0.00", "O 1.35 -2.17 0.00", "O 2.56 -0.09 0.00", "B 0.00 2.93 0.00", "O 1.20 2.26 0.00", "N 0.00 4.36 0.00", "B 2.53 -1.46 0.00", "N 3.78 -2.18 0.00", "B 3.71 0.67 0.00", "B 2.44 2.88 0.00", "N 3.68 2.13 0.00", "N 2.49 4.33 0.00", "N -4.99 -0.01 0.00", "N -3.78 -2.18 0.00", "B -3.71 0.67 0.00", "O -2.56 -0.09 0.00", "N -3.68 2.13 0.00", "B -1.28 -3.55 0.00", "N 0.00 -4.25 0.00", "B -2.53 -1.46 0.00", "O -1.35 -2.17 0.00"], "landing_from_above": ["Re 0.00 0.02 2.31", "B -2.44 2.88 -0.01", "O -1.20 2.26 -0.03", "N -2.49 4.33 0.00", "B 1.28 -3.55 -0.01", "O 1.35 -2.17 -0.03", "O 2.55 -0.09 -0.03", "B 0.00 2.93 -0.02", "O 1.20 2.26 -0.03", "N 0.00 4.36 0.00", "B 2.54 -1.47 -0.02", "N 3.78 -2.18 0.00", "B 3.71 0.67 -0.01", "B 2.44 2.88 -0.01", "N 3.68 2.13 -0.01", "N 2.49 4.33 0.00", "N -4.99 -0.01 0.00", "N -3.78 -2.18 0.00", "B -3.71 0.67 -0.01", "O -2.55 -0.09 -0.03", "N -3.68 2.13 -0.01", "B -1.28 -3.55 -0.01", "N 0.00 -4.25 -0.01", "B -2.54 -1.47 -0.02", "O -1.35 -2.17 -0.04"], "top_of_the_path": ["Re 0.00 0.03 -0.07", "B -2.45 2.90 0.22", "O -1.22 2.32 0.46", "N -2.50 4.34 0.12", "B 1.29 -3.57 -0.27", "O 1.41 -2.20 -0.39", "O 2.61 -0.10 -0.24", "B 0.00 2.97 0.37", "O 1.22 2.32 0.46", "N 0.00 4.38 0.18", "B 2.58 -1.48 -0.24", "N 3.80 -2.19 -0.08", "B 3.74 0.68 -0.03", "B 2.45 2.90 0.22", "N 3.68 2.13 0.09", "N 2.50 4.34 0.12", "N -5.01 -0.01 0.03", "N -3.80 -2.19 -0.08", "B -3.74 0.68 -0.03", "O -2.61 -0.10 -0.24", "N -3.68 2.13 0.09", "B -1.29 -3.57 -0.27", "N 0.00 -4.26 -0.26", "B -2.58 -1.48 -0.24", "O -1.41 -2.20 -0.40"]}, "run_times": ["relaxation with r²SCAN+rVV10 in our DFT code (2 atoms): 4 s on 8 vCPUs (AMD EPYC).", "starting structures, relaxed by the learned potential PET-MAD-S 1.6 (68 atoms): 58 s on 4 vCPUs (AMD EPYC).", "r²SCAN+rVV10 relaxations in our DFT code, with searches for lower electronic states, 11 runs (68 to 69 atoms): 30 to 613 s each on 16 vCPUs (AMD EPYC, Intel Xeon).", "a search for resting places and paths, by the learned potential PET-MAD-S 1.6 (69 atoms): 108 s on 8 vCPUs (Intel Xeon).", "r²SCAN+rVV10 climbing elastic band in our DFT code, with a search for lower electronic states at its top (69 atoms): 873 s on 16 vCPUs (Intel Xeon).", "single points in our DFT code, with searches for lower electronic states, by r²SCAN+rVV10, rev-vdW-DF2, RPBE, 4 runs (1 to 69 atoms): 61 to 262 s each on 16 vCPUs (AMD EPYC, Intel Xeon).", "HSE06+rVV10 single point in our DFT code, started from r²SCAN+rVV10's, with searches for lower electronic states, 4 runs (1 to 69 atoms): 16 to 33 s each on one H100.", "single points in our DFT code, with searches for lower electronic states, by r²SCAN+rVV10 (68 atoms): 22 s on 16 vCPUs (AMD EPYC).", "r²SCAN+rVV10 relaxation of the solid metal in our DFT code (2 atoms): 21 s on 8 vCPUs (AMD EPYC 9755)."]}